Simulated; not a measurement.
{"formula": "In3AlAs4", "space_group": "P-43m", "property": "point defect", "of": {"defect": "Mg on In's site"}, "method": {"name": "HSE06 supercell at one k-point, with the atoms relaxed from where r²SCAN+rVV10 left them after a search in PBEsol, and corrected for its size, with r²SCAN+rVV10's changes of energy in a larger supercell of 96 atoms", "program": "VASP 6.6.1, with our DFT code for the band gap and the permittivities, and pydefect 0.10.1 for the correction", "known_error": "Only two deep acceptors' levels were checked, which were 0.06 and 0.13 eV deeper than measured; those tests had no larger supercell and no relaxation in the hybrid."}, "notes": ["Charges from +1 to −1 were calculated, in a supercell of 48 atoms whose images lie 10.3 Å apart. There, at one mean-value k-point, away from Γ, VASP relaxed eight defect structures with PBEsol, and then, with r²SCAN+rVV10, the best at each charge that the defect held. A relaxation stops, often at its first step in the second functional, once it is predicted to gain under 4 meV more in the first or 8 meV in the second, and that gain is counted. One that runs out of steps may have up to 50 meV left. The size correction (after Kumagai and Oba) uses a static permittivity of 13.6.", "Only the nearest neighbours are listed, so longer bonds may be left out.", "A shallow level's depth isn't the hybrid's own, since the model takes its mass and permittivity from the study in r²SCAN."], "caution": "Some of these results are doubtful; see the notes after them.", "values": {"host_band_gap_eV": 1.03, "stable_charges": [0, -1], "transition_levels": [{"charges": "0/-1", "above_valence_band_eV": 0.04, "below_conduction_band_eV": 0.99, "kind": "shallow acceptor"}]}, "structure": {"cell": {"a": 5.972}, "sites": [["In", "3c", 0, 0.5, 0.5], ["Al", "1a", 0, 0, 0], ["As", "4e", 0.2391, 0.2391, 0.2391]], "relaxed_in": "r²SCAN+rVV10", "starting_structure": "an ordered model of a disordered alloy, made by putting other elements into a structure from the Materials Project or the Crystallography Open Database and relaxing it with the learned potential PET-OMat"}, "ground_state": {"method": "r²SCAN+rVV10", "program": "our DFT code", "energy_above_hull_meV_per_atom": 8, "magnetic_order": "none"}, "notes_on_the_results": {"notes": ["VASP then relaxed the perfect cell and three of the defect's structures in HSE06, on the same lattice but without dispersion forces. The perfect cell's atoms hardly moved. The valence-band top is the perfect cell's highest level, moved by r²SCAN's step from its k-point to the true top, and the gap of 1.0 eV is HSE06's by our DFT code.", "With r²SCAN+rVV10, VASP also relaxed the states that are stable or nearly so in a larger supercell, of 96 atoms whose images lie 14.6 Å apart, and corrected them likewise. That changed their energies by −0.01 eV at −1. HSE06 wasn't run in that cell, and its energies at those charges are given the same changes.", "As the Fermi level rises through the gap, the defect's charge goes from 0 to −1. (0/−1) is shallow: no deeper state of its hole was found, and a hydrogen-like model with a calculated band mass of 0.59 free-electron masses binds it by roughly 0.044 eV. No positive state was found to be stable in the gap.", "Counting from the valence-band top, the study from r²SCAN+rVV10's energies, in the same gap, has (0/−1) shallow, about 0.044 eV from the valence-band top by a hydrogen-like model.", "At a charge of −1, it has 4 As at 2.58 Å, where In had 4 As at 2.63 Å.", "In HSE06 some of the charge is in a band at a charge of 0, so that state is left out.", "The defect's own relaxation in HSE06 gained 0.05 eV at +1 and 0.01 eV at −1.", "These further numbers aren't settled. A state at a charge of 0 isn't counted, since some of the charge is in a band. If it is counted, then by HSE06's own states, at +1, 0 and −1, (0/−1) lies 0.16 eV inside the valence band. The energy of so spread a hole depends on the cell. At its one k-point, the perfect crystal's highest filled level lies 0.46 eV below the valence-band top, and the hole gains up to 0.10 eV by exchange with itself.", "The remaining notes are on the crystal's structure and ground state.", "At its size, the gap in r²SCAN+rVV10 is typically 20 to 40% too narrow, by our tests, and can be under half the real one."]}, "run_times": {"this_property": ["Our DFT code, r²SCAN single point, 2 runs (8 atoms): 5 s (54 k-points) and 7 s (256 k-points) on 4 vCPUs (AMD EPYC).", "Our DFT code, r²SCAN single point with band energies, 3 runs (8 atoms): from 3 s (5×5×5 k-mesh, bands at 4 k-points) to 12 s (108 k-points, bands at 51 k-points) on 4 vCPUs (AMD EPYC), summing to 20 s.", "Our DFT code, HSE06 single point (8 atoms, 5×5×5 k-mesh): 27 s on 16 vCPUs (AMD EPYC).", "Our DFT code, r²SCAN DFPT Γ-point phonons, permittivity and Born charges with their ground state (8 atoms, 256 k-points, 256-point k-mesh for the density and further k-points of its own for the field's response): 51 s on 16 vCPUs (AMD EPYC).", "pydefect, finite-size charge corrections, 10 runs: 2 s each on 4 vCPUs (AMD EPYC), summing to 20 s.", "Its runs, timed or not, include those on the perfect crystal, and the semilocal search for the defect's structures."]}}